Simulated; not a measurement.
{"formula": "Rb8Fe2O7", "space_group": "P2_1/c", "property": "magnetic ground state among collinear orders", "method": {"name": "r²SCAN+U (U = 2.5 eV on Fe)", "program": "dft", "known_error": "On oxides and halides with a U in our tests, it told rightly whether a magnet has a net moment or is an antiferromagnet in 158 of 184, missed measured ordered moments by 0.3 μB on average, and gave an order to 10 of 11 that really have none. Its competing phases and elements may have used one too. Put on one zero, their energies agreed within 0.13 meV per atom in nine of ten, but about one magnetic run in fifty ended in another state."}, "notes": ["The moments are spins alone, and a site's is that within a sphere whose radius is about 0.4 of its atom's shortest bond.", "A label such as O2 counts that element's sites, in the structure's order.", "In our tests on oxides, the gap in r²SCAN with a U missed measured ones by 0.5 eV on average, and was about as often too wide as too narrow."], "caution": "Some of these results are doubtful; see the notes after them.", "structure": {"cell": {"a": 6.975, "b": 17.394, "c": 6.916, "beta": 118.98}, "sites": [["Rb", "4e", 0.2188, 0.1904, 0.4533], ["Rb", "4e", 0.2293, 0.5046, 0.9601], ["Rb", "4e", 0.235, 0.7109, 0.9507], ["Rb", "4e", 0.3623, 0.0806, 0.0051], ["Fe", "4e", 0.142, 0.5965, 0.5012], ["O", "2a", 0, 0, 0], ["O", "4e", 0.0425, 0.1763, 0.9956], ["O", "4e", 0.1651, 0.6042, 0.2398], ["O", "4e", 0.4197, 0.5997, 0.7586]], "relaxed_in": "r²SCAN+U (U = 2.5 eV on Fe)", "starting_structure": "a calculated one from the Materials Project"}, "values": {"magnetic_order": "antiferromagnetic", "kind_of_order_is_decided_in_this_method": true, "net_moment_μB_per_formula_unit": 0.0, "site_moments_μB": {"Fe": [3.7, -3.7], "O2": [0.18, -0.18], "O3": [0.18, -0.18], "O4": [0.18, -0.18]}, "list_of_orders": [{"order": "the ground state's order (spins opposed in all of the Fe–Fe pairs at 3.93 Å, all at 6.02 Å and half at 6.36 Å)", "energy_meV_per_magnetic_atom": -69}, {"order": "spins opposed in all of the Fe–Fe pairs at 3.93 Å, none at 6.02 Å and none at 6.36 Å", "energy_meV_per_magnetic_atom": -69}, {"order": "spins opposed in all of the Fe–Fe pairs at 3.93 Å, none at 6.02 Å and half at 6.36 Å", "energy_meV_per_magnetic_atom": -69}, {"order": "spins opposed in all of the Fe–Fe pairs at 3.93 Å, all at 6.02 Å and all at 6.36 Å", "energy_meV_per_magnetic_atom": -69}, {"order": "parallel spins", "energy_meV_per_magnetic_atom": 0}]}, "ground_state": {"method": "r²SCAN+U", "program": "dft", "energy_above_hull_meV_per_atom": 0}, "notes_on_the_results": {"notes": ["By their coarse meshes of k-points, the list's energies can be several meV off.", "Spins are opposed in all of the Fe–Fe pairs at 3.89 Å. The pairs that O bridges at over 140° are Fe–O–Fe at 3.89 Å (180°), all opposed.", "This is the lowest state found from 14 collinear starts. The list's distances and energies, per Fe, are from rougher runs with fewer k-points, on the structure relaxed from parallel spins. With the two compared states relaxed and with the full k-points, this state lies 72 meV per Fe below parallel spins. The list leaves out further states, from −69 up."]}}